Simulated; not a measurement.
{"formula": "Y", "space_group": "P6_3/mmc", "property": "relaxed structure and ground state", "method": {"name": "rVV10", "program": "VASP 6.6.1", "in_general": "The crystal is relaxed with density functional theory in VASP, a plane-wave PAW code, using rVV10, a nonlocal van der Waals functional, with spin. DFT starts from a learned potential's guess (PET-MAD or PET-OMat) where that lies near the starting structure, and from the starting structure too where the guess goes far. A few collinear magnetic orders are tried wherever a moment survives, and the relaxation keeps the starting symmetry unless such an order lowers it. All this is at 0 K, for perfectly ordered crystals, without zero-point energy, spin–orbit coupling or a Hubbard U. VASP gives the energies, forces and stresses, and our own optimiser moves the atoms and the cell, with the stress corrected for the finite cutoff."}, "values": {"volume_Å3_per_atom": 32.68, "density_g_per_cm3": 4.52, "formation_energy_eV_per_atom": 0.0, "band_gap_eV": 0.0, "magnetic_order": "none"}, "structure": {"cell": {"a": 3.647, "c": 5.675}, "sites": [["Y", "2c", "1/3", "2/3", 0.25]], "relaxed_in": "rVV10", "starting_structure": "a measured one from the Crystallography Open Database", "before_relaxation": {"space_group": "P6_3/mmc", "cell": {"a": 3.651, "c": 5.747}, "sites": [["Y", "2c", "1/3", "2/3", 0.25]]}}, "measured": ["Measured at an unlisted temperature: a = 3.647 Å and c = 5.731 Å (Spedding et al., Acta Crystallographica, 1956; COD 9010984). The relaxed volume is 1.0% smaller.", "The calculation began from the structure of COD 1539818 (Journal of Nuclear Materials 2, 209, 1960)."], "notes_on_the_results": {"notes": ["Relaxed Y: space group P6_3/mmc, 2 atoms in the primitive cell, 32.68 Å³ per atom, 4.52 g/cm³", "Neighbours: Y has 12 Y (6 at 3.53 and 6 at 3.65 Å) [anticuboctahedron].", "Formation energy: 0.000 eV per atom, from hcp Y (space group P6_3/mmc).", "Magnetism: no moments. No lower state came from starting with parallel or opposed spins.", "Band gap (rVV10): none, so it is a metal. The density of states at the Fermi level, averaged over about 0.1 eV, is 1.95 per eV per atom."]}, "run_times": {"this_calculation": ["VASP, rVV10 single point, 7 runs (light settings): from 16 s (2 atoms, 847 k-points) to 2.0 min (4 atoms, 378 k-points, spin-polarised) on 16 vCPUs, summing to 6.2 min.", "The learned potential PET-OMat, finite-difference Hessian to precondition DFT's relaxation, 2 runs (2 atoms): 9 to 10 s each on 4 vCPUs (AMD EPYC).", "VASP, rVV10 relaxation, 2 runs (2 atoms): 99 s (2,250 k-points, 3 steps) and 2.4 min (847 k-points, 5 steps) on 16 vCPUs (AMD EPYC).", "VASP, rVV10 single point with band energies (2 atoms, 847 k-points, bands at 174 k-points): 30 s on 16 vCPUs (AMD EPYC).", "Together these used 2.9 vCPU-hours."]}}